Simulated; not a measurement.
{"formula": "BaY2PdO5", "space_group": "P4/mbm", "property": "Seebeck coefficient against doping and temperature", "of": {"carriers": "electrons"}, "method": {"name": "Boltzmann equation at a constant relaxation time, on HSE06's bands with spin–orbit coupling, as our own script fitted them to its levels and r²SCAN's", "program": "The DFT code and BoltzTraP2 26.3.1"}, "notes": ["BoltzTraP2 interpolated the bands from 104 k-points that symmetry leaves distinct, and misses further points near the edges by about 2 meV.", "Each mass is that of one parabolic band with as many electrons and the same conductivity or Seebeck coefficient.", "The values without an axis are for grains of all orientations side by side.", "While one sign of carrier conducts, the coefficient depends on how the relaxation time changes with energy, and not on its length. The second set of values has scattering in proportion to the density of states, which in doped crystals missed measurements by more, nearly always falling short, and sometimes had the wrong sign.", "Doping only moves the Fermi level in the static crystal's bands, which is crude at 10²¹ per cm³. Phonon drag and polarons are left out, and whether the crystal can be so doped or so heated isn't calculated.", "The remaining notes are on the crystal's structure and ground state.", "In our tests on compounds of Rh, Ir, Pd, Pt or Au with oxygen or a halogen, the gap in r²SCAN was typically 30 to 50% narrower than HSE06's, which may itself be too wide."], "caution": "Some of these results are doubtful; see the notes after them.", "structure": {"cell": {"a": 6.525, "c": 5.86}, "sites": [["Ba", "2a", 0, 0, 0], ["Y", "4h", 0.1736, 0.6736, 0.5], ["Pd", "2d", 0, 0.5, 0], ["O", "2b", 0, 0, 0.5], ["O", "8k", 0.3593, 0.8593, 0.2587]], "relaxed_in": "r²SCAN", "starting_structure": "a measured one from the Crystallography Open Database"}, "values": {"net_doping_per_cm3": [1e+18, 1e+19, 1e+20, 1e+21], "seebeck_coefficient_microvolt_per_K": {"300 K": [-739, -540, -343, -151], "600 K": [-796, -597, -399, -200], "900 K": [-817, -618, -420, -219]}, "seebeck_coefficient_with_scattering_by_density_of_states_microvolt_per_K": {"300 K": [-702, -504, -308, -127], "600 K": [-780, -582, -384, -190], "900 K": [-812, -614, -416, -218]}, "seebeck_coefficient_by_axis_microvolt_per_K": {"a": {"300 K": [-716, -518, -320, -124], "600 K": [-757, -558, -360, -156], "900 K": [-774, -575, -376, -172]}, "c": {"300 K": [-756, -558, -360, -169], "600 K": [-816, -617, -419, -220], "900 K": [-834, -635, -436, -236]}}, "conductivity_over_relaxation_time_1e18_per_ohm_m_s": {"300 K": [0.0085, 0.085, 0.84, 7.7], "600 K": [0.0065, 0.065, 0.65, 6.1], "900 K": [0.0053, 0.053, 0.52, 5.0]}, "conductivity_over_relaxation_time_by_axis_1e18_per_ohm_m_s": {"a": {"300 K": [0.0056, 0.056, 0.55, 4.5], "600 K": [0.0033, 0.033, 0.33, 2.8], "900 K": [0.0022, 0.022, 0.22, 1.9]}, "c": {"300 K": [0.014, 0.14, 1.4, 14], "600 K": [0.013, 0.13, 1.3, 13], "900 K": [0.011, 0.11, 1.1, 11]}}, "fermi_level_above_the_conduction_band_bottom_eV": {"300 K": [-0.17, -0.11, -0.04, 0.03], "600 K": [-0.38, -0.26, -0.14, -0.01], "900 K": [-0.61, -0.43, -0.25, -0.06]}, "conductivity_mass_in_electron_masses": {"300 K": [3.3, 3.3, 3.3, 3.7], "600 K": [4.3, 4.3, 4.3, 4.6], "900 K": [5.3, 5.3, 5.4, 5.7]}, "seebeck_mass_in_electron_masses": {"300 K": [6.7, 6.7, 6.6, 6.2], "600 K": [5.2, 5.2, 5.2, 4.8], "900 K": [4.1, 4.1, 4.1, 3.8]}, "highest_power_factor_over_relaxation_time_1e10_W_per_m_K2_s": {"300 K": 18, "600 K": 24, "900 K": 24}, "doping_at_that_power_factor_per_cm3": {"300 K": 7e+20, "600 K": 1e+21, "900 K": 1e+21}, "seebeck_coefficient_at_that_power_factor_microvolt_per_K": {"300 K": -176, "600 K": -200, "900 K": -219}, "gap_of_these_bands_eV": 3.9}, "ground_state": {"method": "r²SCAN", "program": "dft", "energy_above_hull_meV_per_atom": 5, "magnetic_order": "none"}, "notes_on_the_results": {"notes": ["The bands are r²SCAN's, corrected by a fit to HSE06's own levels at 36 k-points. Near the edges the fit misses a point that is left out of it by about 6 meV, on average.", "The bands have a gap of 3.90 eV, against a gap of 2.51 eV in r²SCAN with spin–orbit coupling.", "Within 0.3 eV of their bottom, the conduction bands have minima at a point near k = (0.28, 0.27, 0.5) (4 valleys) and at R (2 valleys, 0.03 eV higher). Here k is in the reciprocal axes of the conventional cell. Valleys with a barrier of under 15 meV between them count as one.", "The highest power factor is sought among the dopings of 10¹⁷ to 10²¹ per cm³ that give the coefficient the carriers' own sign, and leave the Fermi level within 0.5 eV of the gap. At 600 and 900 K it is still rising at one of those limits."], "on_the_method": {"known_error": "In our only tests with gaps over 1 eV in r²SCAN, on three oxides and TiCoSb, whose gaps reach 2.2 eV, it fell short of all 14 measured coefficients, typically by a third."}}, "run_times": {"this_property": ["r²SCAN+SOC single point with band energies, 5 runs (18 atoms, 36 k-points): from 12 s (bands at 4 k-points) to 37 s (bands at 60 k-points) on 16 vCPUs (AMD EPYC), summing to 1.9 min.", "Gaussian-process model of a hybrid's correction to the bands, 3 runs: 2 s each on 4 vCPUs (AMD EPYC), summing to 6 s.", "HSE06+SOC single point with band energies, 4 runs (18 atoms, 3×3×3 k-mesh, light settings): from 82 s (bands at 6 k-points) to 1.9 min (bands at 9 k-points) on 32 vCPUs (AMD EPYC), summing to 6.5 min.", "BoltzTraP2, band interpolation and Boltzmann transport (18 atoms, 14 bands, 104 irreducible k-points): 4 s on 4 vCPUs (AMD EPYC).", "BoltzTraP2, band interpolation and search for valleys (18 atoms, 14 bands, 104 irreducible k-points): 2 s on 4 vCPUs (AMD EPYC).", "Together these used 4.0 vCPU-hours."]}}